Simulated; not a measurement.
{"film": "amorphous InGaZnO₄ of low density (5.24 g/cm³)", "defect": "an oxygen vacancy", "method": "Plane-wave PAW DFT in VASP 6.6.1, with the potentials In_d, Ga_d_GW, Zn, O and H, at 450 eV, in a periodic amorphous cell of about 72 metal atoms, made self-consistent at the one k-point (¼, ¼, ¼). Each run begins with a rough one in PBEsol, which in a charged cell gives a BRMIX warning, as it starts from neutral atoms. Every run is a single point at a structure that r²SCAN relaxed in our DFT code, in a cell that a learned potential had quenched. A defect's structure is a minimum from a search about one site. It needn't be the lowest there, nor its charge the stable one. The cell has one defect for about 100 O, and a uniform background cancels any charge. Its O are matched to the perfect film's by the least movement, which also names any vacant site, and a distance from the defect is from the nearest of that site and its H. The O K edge is the absorption of X-rays by one O's 1s electron, in the dipole approximation, as the mean of three polarisations. The cell is made self-consistent, without spin, with a whole 1s electron or half of one taken from that O and from the cell, in the meta-GGA r²SCAN or LAK. With that density held, the empty levels are found at four special k-points. A line's energy is its level, plus the cost in total energy of the whole hole in the same functional, plus one constant for each method, which puts crystalline ZnO's highest peak at 537.6 eV, the median of seven published spectra, which span 1.1 eV. Lines are Gaussians, 1 eV wide at half height, and there are no vibrations or excitations of a second electron. Everything is for 528 to 548 eV. The edge is where the cross-section first reaches 0.25 Mb, the mean energy is weighted by it, and a peak is a maximum that stands out by 3% of the highest. An initial-state shift is the depth of r²SCAN's 1s level with no hole, less the mean in the perfect cell. For that, the levels of the half of the atoms that lie furthest from the defect are aligned with the perfect cell's. The O is the hydroxyl's, or at a vacancy the one within 4 Å whose level the vacancy changes most, up or down. It's compared with the O at the same site of the perfect film. A film's spectrum would be the mean over all its O. The initial-state shifts aren't corrected for the charged defect's periodic images or background. In, Ga and Zn count as bonded to O within 2.65, 2.35 and 2.5 Å, and to H within 2.45, 2.2 and 2.25, and H to O within 1.3.", "film's_making": "The film is modelled by 8 cubic, periodic and stoichiometric cells of 168 atoms, with no surface and no hydrogen of their own. A learned potential cooled each from a melt, at 10 K/ps from 1,900 to 700 K, in a swollen box that it then released, which left it less dense, with wider voids. r²SCAN relaxed the cells to zero pressure, though a cube keeps a shear stress of about 1 GPa, and aged them: it put a vacancy (neutral, and +2) or a proton at each O, or a hydride beside each metal atom, relaxed, undid that and relaxed again, and kept any form that was over 0.04 eV lower with no O–O or metal–metal bond. A wider search can still find lower ones. A sputtered or ALD film isn't made so, and its structure may differ.", "known_errors": "At three sites in r²SCAN with a whole hole, a 3×3×3 mesh in place of the four k-points changed the cross-section by 1% on average, and moved the edge and peaks by at most 0.1 eV, though a faint peak can come or go. No larger cell was tried, and no second code has repeated a spectrum.", "lab_check": "Six measured peaks of crystalline β-Ga₂O₃, In₂O₃ and Mg(OH)₂ were compared with our nearest ones. On the scale that we had fixed beforehand, from the highest peaks of ZnO and MgO, r²SCAN's with a whole hole were 1.0 eV off on average, or 30% of the peaks' spacing, which misses our bar of 15%. That matched different peaks of MgO, so after seeing the spectra we set the scale here on ZnO alone. On it the miss is 0.5 eV (15%) with a whole hole in either functional, which is no fresh test. Half a hole does as well on the oxides, but gives no separate first peak in the hydroxide. The heights weren't checked, and we found no measured spectrum of a film like these or of a defect.", "series": "O K edges: oxygen vacancies in amorphous InGaZnO₄ of low density (5.24 g/cm³)", "cell": {"name": "cell 7, site 102", "atoms_with_no_defect": "In24 Ga24 Zn24 O96", "side_Å": 13.43, "film's_density_g/cm³": 5.24}, "charge": "+2", "metals_about_the_vacant_site_in_the_perfect_film": "In2GaZn", "atoms_within_4_Å_of_the_defect_or_described_below,_by_their_numbers_in_this_cell,_xyz_in_Å": "the vacant site: 0.00 0.00 0.00; Zn 49: -0.03 -1.93 -0.26; Ga 29: -0.38 0.40 1.88; O 106: 1.21 1.03 1.15; O 107: -0.83 -1.33 1.41; O 138: 1.36 -1.11 -1.50; In 19: 1.97 0.95 -0.76; O 83: -1.96 -1.64 -0.96; O 158: -1.77 1.61 1.59; O 78: -1.46 1.95 -1.73; In 1: -2.30 0.09 -2.08; O 99: 1.49 1.21 -2.82; O 80: 1.50 -3.23 0.03; In 12: -2.87 -1.92 1.04; Ga 26: 2.76 -2.24 -0.90; O 164: 0.14 0.49 3.65; O 89: 3.70 -0.92 0.00; O 104: 1.53 3.26 -1.29; Zn 64: 0.05 2.64 -2.79; In 13: 1.12 -0.70 -3.63; O 109: -1.17 -0.63 -3.66", "about_this_form": ["A wider search in r²SCAN has since found a lower form at this site and charge.", "The film doesn't go back once this defect is undone, so its changes include a lasting rearrangement."], "O": "atom 83", "is": "the most changed O within 4 Å", "neighbours_(and_how_many_O_each_metal_has)": "Zn at 2.07 Å (4 O), Zn at 2.07 Å (4 O), In at 2.09 Å (4 O), In at 2.21 Å (5 O)", "from_the_defect_Å": 2.73, "in_the_perfect_film": "In at 1.97 Å (4 O), Zn at 2.01 Å (4 O), In at 2.07 Å (5 O)", "moved_from_there_Å": 1.17, "initial-state_shift_in_r²SCAN_eV": 0.28, "of_which_the_change_from_the_perfect_film_eV": 0.91, "absorption_in_the_perfect_film": {"cross-section_in_Mb_at_every_0.5_eV_from_528_eV": {"r²SCAN, whole hole": "0.00 0.00 0.00 0.02 0.09 0.20 0.29 0.44 0.64 0.69 0.63 0.55 0.52 0.56 0.60 0.63 0.63 0.62 0.64 0.70 0.77 0.75 0.69 0.58 0.52 0.53 0.53 0.51 0.48 0.43 0.39 0.37 0.36 0.37 0.36 0.37 0.40 0.43 0.47 0.45 0.39", "r²SCAN, half a hole": "0.00 0.00 0.01 0.04 0.12 0.21 0.31 0.47 0.67 0.76 0.67 0.59 0.59 0.61 0.61 0.63 0.69 0.76 0.79 0.80 0.81 0.85 0.80 0.70 0.67 0.69 0.69 0.68 0.61 0.53 0.47 0.45 0.44 0.42 0.42 0.43 0.45 0.51 0.52 0.47 0.43", "LAK, whole hole": "0.00 0.00 0.00 0.03 0.12 0.22 0.31 0.49 0.66 0.67 0.59 0.49 0.49 0.55 0.63 0.65 0.61 0.60 0.64 0.70 0.72 0.67 0.60 0.52 0.50 0.52 0.51 0.49 0.47 0.43 0.39 0.36 0.36 0.36 0.34 0.37 0.40 0.44 0.45 0.40 0.37"}, "peaks_in_eV_(and_Mb)": {"r²SCAN, whole hole": "532.4 (0.70), 538.1 (0.77), 547.1 (0.47)", "r²SCAN, half a hole": "532.4 (0.76), 538.5 (0.85), 546.8 (0.52)", "LAK, whole hole": "532.3 (0.68), 535.4 (0.65), 537.8 (0.73), 546.8 (0.45)"}, "edge_eV": {"r²SCAN, whole hole": 530.78, "r²SCAN, half a hole": 530.72, "LAK, whole hole": 530.71}, "mean_energy_eV": {"r²SCAN, whole hole": 538.64, "r²SCAN, half a hole": 538.78, "LAK, whole hole": 538.55}}, "absorption_with_the_defect": {"cross-section_in_Mb_at_every_0.5_eV_from_528_eV": {"r²SCAN, whole hole": "0.00 0.00 0.00 0.00 0.01 0.08 0.16 0.30 0.57 0.78 0.90 1.02 0.95 0.78 0.69 0.65 0.66 0.65 0.61 0.53 0.47 0.46 0.47 0.49 0.53 0.52 0.50 0.50 0.55 0.57 0.53 0.47 0.46 0.46 0.47 0.50 0.51 0.47 0.37 0.32 0.33", "r²SCAN, half a hole": "0.00 0.00 0.00 0.00 0.03 0.11 0.22 0.37 0.55 0.70 0.84 1.07 1.13 1.00 0.84 0.75 0.75 0.79 0.78 0.69 0.59 0.55 0.56 0.61 0.60 0.59 0.60 0.61 0.64 0.65 0.61 0.56 0.56 0.55 0.57 0.62 0.63 0.52 0.42 0.40 0.39", "LAK, whole hole": "0.00 0.00 0.00 0.00 0.03 0.10 0.18 0.38 0.66 0.86 1.01 0.98 0.78 0.66 0.63 0.64 0.63 0.62 0.56 0.49 0.43 0.42 0.45 0.49 0.49 0.46 0.47 0.50 0.56 0.57 0.52 0.47 0.45 0.46 0.48 0.50 0.49 0.42 0.33 0.31 0.33"}, "peaks_in_eV_(and_Mb)": {"r²SCAN, whole hole": "533.6 (1.03), 540.1 (0.53), 542.4 (0.57), 545.9 (0.51)", "r²SCAN, half a hole": "533.8 (1.14), 536.7 (0.80), 542.3 (0.65), 545.8 (0.64)", "LAK, whole hole": "533.2 (1.03), 539.7 (0.50), 542.3 (0.57), 545.7 (0.50)"}, "edge_eV": {"r²SCAN, whole hole": 531.37, "r²SCAN, half a hole": 531.12, "LAK, whole hole": 531.24}, "mean_energy_eV": {"r²SCAN, whole hole": 538.63, "r²SCAN, half a hole": 538.77, "LAK, whole hole": 538.53}}, "change_from_the_perfect_film_eV": {"edge": {"r²SCAN, whole hole": 0.59, "r²SCAN, half a hole": 0.41, "LAK, whole hole": 0.52}, "mean energy": {"r²SCAN, whole hole": -0.01, "r²SCAN, half a hole": 0.0, "LAK, whole hole": -0.02}}, "run_times": ["r²SCAN ground state, with core levels and field gradients, in VASP, 2 runs (167 to 168 atoms): 525 to 767 s each on 16 vCPUs (AMD EPYC).", "r²SCAN single point with a core hole, and its absorption at that density, in VASP, 2 runs (167 to 168 atoms): 2,067 to 2,340 s each on 16 vCPUs (AMD EPYC).", "r²SCAN single point with half a core hole, and its absorption at that density, in VASP, 2 runs (167 to 168 atoms): 3,055 to 3,648 s each on 16 vCPUs (AMD EPYC).", "LAK single point with a core hole, and its absorption at that density, in VASP, 2 runs (167 to 168 atoms): 2,061 to 2,337 s each on 16 vCPUs (Intel Xeon).", "LAK ground state, with core levels and field gradients, in VASP, 2 runs (167 to 168 atoms): 674 to 810 s each on 16 vCPUs (AMD EPYC)."]}